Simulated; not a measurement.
{"formula": "Na6HgTe4", "space_group": "Imm2", "property": "relaxed structure and formation energy", "method": {"name": "r²SCAN+rVV10", "program": "dft"}, "notes": ["A learned potential took the relaxation's first steps, and DFT finished it. No distortion of lower symmetry was looked for, except any that an order of spins or orbitals brings, so the crystal may be unstable against one.", "The values with spin–orbit coupling rest on a further run, with no atom moved. All the others leave it out.", "The hull is built from a list of measured and predicted phases of these elements, in the same method. Most of those were relaxed by a learned potential and then loosely by DFT, which in a few left the potential's cell as it was.", "A label such as Na1 counts that element's sites, in the structure's order.", "The formation energy is relative to bcc Na, solid Hg and trigonal Te.", "Our list of phases has no other structure of this formula, so none was compared.", "Without spin–orbit coupling, a narrow gap in r²SCAN+rVV10 of a compound of Sb, Te, Hg or Tl can be too wide as well as too narrow.", "With spin–orbit coupling a gap in r²SCAN+rVV10 is usually too narrow, so it needn't be nearer the real one than the gap without."], "caution": "Some of these results are doubtful; see the notes after them.", "structure": {"cell": {"a": 4.567, "b": 16.033, "c": 8.964}, "sites": [["Na", "4d", 0, 0.123, 0], ["Na", "4d", 0, 0.3109, 0.2187], ["Na", "4d", 0, 0.3604, 0.8348], ["Hg", "2a", 0, 0, 0.5788], ["Te", "2a", 0, 0, 0.274], ["Te", "2b", 0, 0.5, 0.2743], ["Te", "4d", 0, 0.2455, 0.5321]], "relaxed_in": "r²SCAN+rVV10", "before_relaxation": {"source": "a calculated one from the Alexandria database", "space_group": "Imm2", "cell": {"a": 4.623, "b": 16.372, "c": 9.134}, "sites": [["Na", "4d", 0, 0.1242, 0], ["Na", "4d", 0, 0.3116, 0.2102], ["Na", "4d", 0, 0.3598, 0.8266], ["Hg", "2a", 0, 0, 0.5732], ["Te", "2a", 0, 0, 0.2695], ["Te", "2b", 0, 0.5, 0.2652], ["Te", "4d", 0, 0.2475, 0.5237]]}}, "values": {"formation_energy_eV_per_atom": -0.903, "energy_above_hull_meV_per_atom": 29, "cohesive_energy_eV_per_atom": 2.5, "band_gap_eV": 0.65, "gap_is_direct": false, "least_direct_gap_eV": 0.66, "density_g_per_cm3": 4.3, "volume_Å3_per_atom": 29.84, "magnetic_order": "none", "formation_energy_with_spin_orbit_eV_per_atom": -0.901, "band_gap_with_spin_orbit_eV": 0.55, "least_direct_gap_with_spin_orbit_eV": 0.55, "dimensions_of_bonding": 3, "is_polar": true, "nearest_neighbours_Å": {"Hg–Te": 2.73, "Na–Te": 2.97}, "neighbours": {"Na1": "5 Te (2 at 3.12, 1 at 3.15 and 2 at 3.63 Å) and 3 Na (2 at 3.56 and 1 at 3.60 Å)", "Na2": "4 Te (2 at 2.97, 1 at 3.00 and 1 at 3.07 Å) [NaTe₄ tetrahedron, angles 100 to 115°]", "Na3": "5 Te (2 at 3.24, 1 at 3.28 and 2 at 3.35 Å) [NaTe₅ square pyramid]", "Hg": "3 Te (1 at 2.73 and 2 at 2.88 Å) [HgTe₃ trigonal plane]", "Te1": "1 Hg at 2.73 Å and 6 Na (2 at 3.15 and 4 at 3.24 Å)", "Te2": "2 Hg at 2.88 Å and 6 Na (2 at 3.07 and 4 at 3.63 Å)", "Te3": "8 Na at 2.97 to 3.35 Å"}, "shortest_distances_of_other_pairs_Å": {"Na–Na": 3.53, "Na–Hg": 3.87}, "lowest_mixture_of_other_formulas": [{"formula": "Na2Te", "space_group": "Fm-3m", "share_of_atoms": 0.818, "formation_energy_eV_per_atom": -1.104, "structure_is_from": "the Materials Project"}, {"formula": "HgTe", "space_group": "F-43m", "share_of_atoms": 0.182, "formation_energy_eV_per_atom": -0.161, "structure_is_from": "the Materials Project"}], "energy_above_that_mixture_meV_per_atom": 29}, "notes_on_the_results": {"notes": ["With a gap as narrow as this crystal's, r²SCAN+rVV10 can put the wrong valley lowest, as it does in Ge.", "Through its 5 Te, Na1 shares a face with 1 Na, edges with 8 Na and 1 Hg, and corners with 10 Na (Na–Te–Na 112 to 145°) and 3 Hg. Through its 4 Te, Na2 shares edges with 6 Na, and corners with 14 Na (Na–Te–Na 100 to 161°) and 2 Hg. Through its 5 Te, Na3 shares edges with 9 Na, and corners with 13 Na (Na–Te–Na 124 to 161°) and 2 Hg. Through its 3 Te, Hg shares edges with 2 Na, and corners with 14 Na and 2 Hg (Hg–Te–Hg 105°).", "No moments survive from a start with parallel spins.", "The band gap is indirect, from the zone-boundary point k = (0, 1, 0) to Γ. The least direct gap lies at Γ. Here k is in the reciprocal axes of the conventional cell."], "on_the_method": {"known_error": "On compounds with a large volume per atom in our tests, it missed measured formation enthalpies by 0.06 eV per atom and volumes by 1.7% on average. Its competing phases and elements may have used any of our builds. Put on one zero, their energies agreed within 0.13 meV per atom in nine of ten, but about one magnetic run in fifty ended in another state."}}, "run_times": {"relaxation_and_ground_state": ["The learned potential PET-MAD, first guess at the structure, which DFT may not use (11 atoms): 15 s on 4 vCPUs (AMD EPYC).", "r²SCAN+rVV10 single point, 4 runs (11 atoms): from 10 s (40 k-points) to 32 s (135 k-points) on 4 vCPUs (Intel Xeon), summing to 93 s.", "r²SCAN+rVV10 relaxation (11 atoms, 60 k-points, 5 steps): 8 s on 16 vCPUs (Intel Xeon).", "r²SCAN+rVV10 single point with band energies (11 atoms, 64 k-points, bands at 78 k-points): 23 s on 16 vCPUs (Intel Xeon).", "r²SCAN+rVV10 single point with band energies (11 atoms, 64 k-points, bands at 17 k-points): 18 s on 4 vCPUs (Intel Xeon).", "r²SCAN+rVV10+SOC single point with band energies, 2 runs (11 atoms, 40 k-points): 21 s (bands at 11 k-points) and 23 s (with a search for the band edges over many further k-points) on 16 vCPUs (Intel Xeon).", "Together these used 28 vCPU-minutes."]}}